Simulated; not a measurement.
{"formula": "MgTiO3", "space_group": "R-3", "property": "how the gap and the moments change with volume and pressure", "method": {"name": "a calculation under pressure, starting from the crystal as relaxed in PBEsol", "program": "our DFT code", "run_in": "PBEsol", "as_run": ["Our DFT code calculated the response to pressure, in PBEsol."], "in_general": "The crystal is held at 2% less and more volume, or 1% if its gap is narrow, with its shape and atoms relaxed, in the ground state's own method and magnetic order. The gap is that method's own, and not a hybrid's. No slope counts where the two sides differ widely, as when another band edge or spin state takes over. Our DFT code or VASP gives each cell's forces, stress, moments and levels. Our DFT code relaxes the atoms, and our own scripts do so for VASP, whose stress they correct for its cutoff. They also choose the cells and take differences."}, "structure": {"cell": {"a": 5.05, "c": 13.859}, "sites": [["Mg", "6c", 0, 0, 0.1449], ["Ti", "6c", 0, 0, 0.3558], ["O", "18f", 0.0177, 0.3728, 0.9201]], "relaxed_in": "PBEsol", "starting_structure": "a measured one from the Crystallography Open Database"}, "values": {"gap's_slope_with_the_logarithm_of_the_volume_in_eV": -1.64, "gap's_slope_with_pressure_in_meV_per_GPa": 9.6, "least_direct_gap's_slope_with_the_logarithm_of_the_volume_in_eV": -1.74, "growth_of_the_moments_for_1%_more_volume_in_%": null, "bulk_modulus_under_hydrostatic_pressure_in_GPa": 170}, "notes_on_the_results": {"notes": ["Our DFT code calculated the response to pressure, in PBEsol.", "Under pressure: with 2% less and more volume (steps of 0.02 in ln V), and the shape and atoms relaxed, the pressure changes by +3.56 and −3.26 GPa, which is a bulk modulus of 170 GPa. Each 1% of volume changes a by 0.27% and c by 0.45%.", "The PBEsol gap changes by +33 meV when squeezed and by −32 meV when stretched, so dE/d ln V is −1.64 eV and dE/dP is 9.6 meV per GPa.", "The least direct gap changes by +35 meV when squeezed and by −34 meV when stretched, so its dE/d ln V is −1.74 eV and its dE/dP is 10.2 meV per GPa."]}, "run_times": {"this_calculation": ["Our DFT code, PBEsol relaxation in a fixed cell, 5 runs (10 atoms, 432 k-points): from 5 s to 18 s (both of those: 3 steps) on 16 vCPUs (Intel Xeon), summing to 46 s.", "Our DFT code, PBEsol single point with band energies, 3 runs (10 atoms, 98 k-points, bands at 45 k-points): 3 to 4 s each on 4 vCPUs (Intel Xeon), summing to 10 s.", "Together these used 13 vCPU-minutes."]}}